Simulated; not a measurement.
{"formula": "TlInI2", "space_group": "Amm2", "property": "refractive index and optical absorption", "method": {"name": "r²SCAN with spin–orbit coupling, by independent particles, with the shift that would give HSE06's gap without the coupling, and without excitons, local fields or phonons", "program": "our DFT code", "known_error": "In our tests it missed 15 measured gaps of compounds of Tl, Pb or Bi by 0.4 eV on average, mostly too low, and eight refractive indices were 4% too high."}, "notes": ["Each transition is smeared by 0.1 eV, which limits how well an onset is placed.", "In our tests on five halides of Tl or Pb, HSE06's gap with the coupling was 0.4 to 1.0 eV narrower than the measured one.", "The remaining notes are on the crystal's structure and ground state.", "Without spin–orbit coupling, the gap in r²SCAN+rVV10 of a halide of Tl or Pb is typically about 10% too narrow.", "With spin–orbit coupling a gap in r²SCAN+rVV10 is usually too narrow, so it needn't be nearer the real one than the gap without."], "caution": "Some of these results are doubtful; see the notes after them.", "values": {"refractive_index_at_long_wavelengths": 2.8, "electronic_permittivity": 7.84, "refractive_index_at_589_nm": 3.39, "refractive_index_at_589_nm_by_polarisation": {"along a": 3.6, "along b": 3.26, "along c": 3.3}, "birefringence_at_long_wavelengths": 0.143, "birefringence_at_589_nm": 0.334, "abbe_number": null, "onset_of_direct_absorption_at_1_per_μm_eV": 1.84, "onset_above_band_gap_eV": 0.3, "onset_of_direct_absorption_at_10_per_μm_eV": 2.38, "direct_absorption_at_589_nm_per_μm": 3.7, "efficiency_of_an_ideal_solar_cell_0.5_μm_thick_by_direct_absorption_percent": 22.1}, "structure": {"cell": {"a": 4.897, "b": 4.741, "c": 12.842}, "sites": [["Tl", "2a", 0, 0, 0], ["In", "2b", 0.5, 0, 0.2032], ["I", "2a", 0, 0, 0.7331], ["I", "2b", 0.5, 0, 0.445]], "relaxed_in": "r²SCAN+rVV10", "starting_structure": "a guess, made by putting other elements into another crystal's structure, and relaxing or resizing it with learned potentials"}, "ground_state": {"method": "r²SCAN+rVV10", "program": "our DFT code", "energy_above_hull_meV_per_atom": 0, "magnetic_order": "none"}, "notes_on_the_results": {"notes": ["Every transition is moved up by 0.17 eV, which without the coupling would make the least direct gap 1.96 eV, as in HSE06. The coupling narrows r²SCAN's least direct gap by 0.41 eV, to 1.37 eV, which the shift makes 1.54 eV. It narrows r²SCAN's band gap by 0.41 eV, and the same change turns the 1.96 eV in HSE06 into 1.54 eV.", "Direct absorption that is under 1 per μm, but can still matter in a thick piece, begins at the least direct gap of 1.54 eV. The absorption at 589 nm is rough: near that height above the edge, a sum on this k-mesh without the coupling is up to 20% off the converged absorption. The absorption that is given below without the coupling is the converged one.", "Some polarisation reaches 1 per μm at 1.76 eV, and at 2.03 eV all of them do, a spread of 0.26 eV. By axis, it is first reached at 1.76 eV along a, 2.03 eV along b and 1.91 eV along c.", "Up to 9 eV, the mean ε₂, smoothed by 0.1 eV, has a peak of 12 at 4.1 eV.", "Light of 589 nm lies above the direct gap, so the index there is the real part of a complex one, which we haven't tested and which can change fast with the wavelength. The mean index rises by 0.3570 from 656 to 486 nm, for an Abbe number of 6.7, which doesn't count, since the crystal absorbs at or near those wavelengths.", "Sunlight (AM1.5G) offers 27.5 mA/cm² above the band gap of 1.54 eV, of which a film 500 nm thick on a mirror, with no reflection at its front, absorbs 19.4. With only the radiative loss of a perfect absorber with that gap, a film's efficiency would be 22.1%.", "Without the coupling, by the same functional and shift, absorption would reach 1 per μm at 2.02 eV, which is 0.06 eV above its band gap of 1.96 eV; the spread between polarisations would be 0.38 eV; at 589 nm the absorption would be 1.7 per μm and the index 3.21; a film's efficiency would be 21.2%.", "The remaining notes are on the crystal's structure and ground state.", "An estimate puts this formula's other structure higher. It rests on a stored DFT result in VASP's r²SCAN+rVV10, shifted by a fit to the scale of our DFT code's r²SCAN+rVV10. Only the shift depends on a structure that a learned potential relaxed."]}, "run_times": {"this_property": ["Our DFT code, r²SCAN single point, 2 runs (4 atoms): 7 s (75 k-points) and 10 s (270 k-points) on 4 vCPUs (Intel Xeon).", "Our DFT code, r²SCAN single point with band energies, 2 runs (4 atoms, 75 k-points): 7 s (bands at 28 k-points) and 10 s (bands at 97 k-points) on 4 vCPUs.", "Our DFT code, HSE06 single point with band energies (4 atoms, 75 k-points, bands at 9 k-points): 17 s on 16 vCPUs (AMD EPYC).", "Our DFT code, r²SCAN+SOC single point with band energies (4 atoms, 75 k-points, with a search for the band edges over many further k-points): 6 s on 16 vCPUs (AMD EPYC).", "Our DFT code, r²SCAN+SOC single point with independent-particle optics (4 atoms, 144 k-points, 9,216-point k-mesh for the optics, 112 bands): 6.0 min on 16 vCPUs (AMD EPYC).", "Our DFT code, r²SCAN single point with independent-particle optics (4 atoms, 144 k-points, 9,216-point k-mesh for the optics, 56 bands): 62 s on 16 vCPUs (AMD EPYC).", "Our DFT code, r²SCAN single point with independent-particle optics (4 atoms, 120 k-points, 60-point k-mesh for the optics, 56 bands, k·p interpolation between the k-points): 33 s on 4 vCPUs (Intel Xeon).", "Together these used 2.1 vCPU-hours."]}}